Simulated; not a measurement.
{"formula": "C20H20CuF6N4P", "space_group": "I-4", "property": "effective masses", "method": {"name": "r²SCAN+rVV10 without spin–orbit coupling or phonons, as the bare bands' conductivity masses, averaged over each edge's carriers at 300 K", "program": "The DFT code and BoltzTraP2 26.3.1"}, "notes": ["A carrier's mass is the harmonic mean over directions.", "The distance to the next band is the least at one k-point, among the states within 0.1 eV of the edge.", "A density-of-states mass gives the effective density of states at 300 K, and can lie under the conductivity mass where a band isn't parabolic.", "Values are capped at 50 mₑ. A heavier mass is only rough, and the interpolation's noise can make it far too light.", "Coordinates of k are in the reciprocal axes of the conventional cell.", "The remaining notes are on the crystal's structure and ground state.", "r²SCAN+rVV10 puts Cu's and Ag's filled d levels too high, so such a compound's gap is typically 0.6 to 1.1 eV too narrow, and can close."], "caution": "Some of these results are doubtful; see the notes after them.", "values": {"electron_mass_mₑ": 5.3, "electron_masses_by_direction_mₑ": {"in the ab plane": 4.2, "along c": 11}, "electron_density_of_states_mass_mₑ": 3.9, "effective_density_of_conduction_states_at_300_K_per_cm3": 1.9e+20, "conduction_bottom_at": "Γ", "distance_to_the_next_conduction_band_eV": 0.03, "hole_mass_mₑ": "over 50", "hole_masses_by_direction_mₑ": {"in the ab plane": "over 50", "along c": "over 50"}, "hole_density_of_states_mass_mₑ": 21, "effective_density_of_valence_states_at_300_K_per_cm3": 2.4e+21, "valence_top_at": "Γ", "distance_to_the_next_valence_band_eV": 0.07}, "structure": {"cell": {"a": 12.279, "c": 6.71}, "sites": [["N", "8g", 0.0768, 0.1072, 0.8273], ["H", "8g", -0.0151, 0.8301, 0.2985], ["H", "8g", -0.0054, 0.2414, 0.937], ["H", "8g", 0.0812, 0.373, 0.7066], ["H", "8g", 0.1071, 0.7285, 0.5243], ["H", "8g", 0.1943, 0.7231, 0.0323], ["Cu", "2a", 0, 0, 0], ["C", "8g", 0.0546, 0.2145, 0.8291], ["C", "8g", 0.0716, 0.847, 0.301], ["C", "8g", 0.1045, 0.288, 0.7022], ["C", "8g", 0.1403, 0.7912, 0.4289], ["C", "8g", 0.1833, 0.2504, 0.5701], ["P", "2c", 0, 0.5, 0.25], ["F", "4f", 0, 0.5, 0.0075], ["F", "8g", 0.0458, 0.3767, 0.2495]], "relaxed_in": "r²SCAN+rVV10", "starting_structure": "a measured one from the Crystallography Open Database"}, "ground_state": {"method": "r²SCAN+rVV10", "program": "dft", "energy_above_hull_meV_per_atom": 195, "magnetic_order": "none"}, "notes_on_the_results": {"notes": ["Holes, whose edge lies at Γ: 140 mₑ in the ab plane and 410 along c, with a harmonic mean of 180. Their density-of-states mass, with all bands and valleys, is 20.8 mₑ. At the edge's own wavevector, the next band lies 0.12 eV lower. Among the states within 0.1 eV of the edge, that vertical distance falls to about 0.07 eV.", "With spin–orbit coupling the valence top is at a point near k = (0.17, 0, 0.06), so the holes' masses may differ from these.", "The remaining notes are on the crystal's structure and ground state.", "Its volume ends 6% smaller than in the measured structure from which it began. The calculation leaves out thermal and zero-point expansion."], "on_the_method": {"known_error": "We have no test on crystals of molecules or on bands as narrow as its electrons' and holes', whose masses depend strongly on the functional, and whose real carriers often hop as small polarons."}}, "run_times": {"this_property": ["r²SCAN+rVV10 single point with band energies, 4 runs (52 atoms, 24 k-points): from 12 s (bands at 18 k-points) to 93 s (bands at 320 k-points) on 16 vCPUs, summing to 3.7 min.", "BoltzTraP2, band interpolation and Boltzmann transport (52 atoms, 8 bands, 89 irreducible k-points): 3 s on 4 vCPUs (AMD EPYC).", "Together these used 59 vCPU-minutes."]}}